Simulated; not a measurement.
{"formula": "AgTaS3", "space_group": "Cmcm", "property": "effective masses", "method": {"name": "HSE06 with spin–orbit coupling and without phonons, as the bare bands' conductivity masses, averaged over each edge's carriers at 300 K", "program": "dft"}, "notes": ["Coordinates of k are in the reciprocal axes of the conventional cell.", "The remaining notes are on the crystal's structure and ground state.", "r²SCAN puts Cu's and Ag's filled d levels too high, so such a compound's gap is typically 0.6 to 1.1 eV too narrow, and can close."], "caution": "Some of these results are doubtful; see the notes after them.", "values": {"electron_mass_mₑ": 0.49, "electron_mass_in_the_lightest_direction_mₑ": 0.39, "electron_mass_in_the_heaviest_direction_mₑ": 0.58, "electron_density_of_states_mass_mₑ": 0.48, "effective_density_of_conduction_states_at_300_K_per_cm3": 8.3e+18, "hole_mass_mₑ": 0.43, "hole_mass_in_the_lightest_direction_mₑ": 0.21, "hole_mass_in_the_heaviest_direction_mₑ": 0.99, "hole_density_of_states_mass_mₑ": 0.58, "effective_density_of_valence_states_at_300_K_per_cm3": 1.1e+19}, "structure": {"cell": {"a": 3.387, "b": 14.135, "c": 7.781}, "sites": [["Ag", "4a", 0, 0, 0], ["Ta", "4c", 0, 0.2627, 0.25], ["S", "4c", 0, 0.8963, 0.25], ["S", "8f", 0, 0.3266, 0.5707]], "relaxed_in": "r²SCAN", "starting_structure": "a measured one from the Crystallography Open Database"}, "ground_state": {"method": "r²SCAN", "program": "dft", "energy_above_hull_meV_per_atom": 0, "magnetic_order": "none"}, "notes_on_the_results": {"notes": ["Electrons at 300 K, from the DFT code's levels in HSE06, with spin–orbit coupling. The sums are on a k-mesh of 8,192 points, which is filled where there are carriers. HSE06's levels were found at 45 distinct points, and give a gap of 0.40 eV. The electrons lie in one valley at Γ.", "Over all their valleys, the conductivity mass is 0.39 mₑ along c, 0.56 along a and 0.58 along b, with a harmonic mean of 0.49. The density-of-states mass is 0.48 mₑ, and so the complexity factor is 1.0, which is that mass over the conductivity mass's harmonic mean in all three directions, both unrounded, to the power 3/2. Among the calculated states within 0.1 eV of the edge, the next band lies at least 0.35 eV higher at the same wavevector.", "Holes at 300 K, from the DFT code's levels in HSE06, with spin–orbit coupling. The sums are on a k-mesh of 9,216 points, which is filled where there are carriers. HSE06's levels were found at 71 distinct points, and give a gap of 0.40 eV. The holes lie in one valley at the zone-boundary point k = (0, 1, 0).", "Over all their valleys, the conductivity mass is 0.21 mₑ along c, 0.95 along b and 0.99 along a, with a harmonic mean of 0.43. The density-of-states mass is 0.58 mₑ, and so the complexity factor is 1.5, which is that mass over the conductivity mass's harmonic mean in all three directions, both unrounded, to the power 3/2. Among the calculated states within 0.1 eV of the edge, the next band lies at least 0.59 eV lower at the same wavevector."], "on_the_method": {"known_error": "We have no test on so narrow a gap, and in our tests on 15 crystals without moments and with gaps over 1 eV, HSE06's electron masses were typically 10% from the measured ones, while holes' are less sure."}}, "run_times": {"this_property": ["HSE06 single point with band energies, 2 runs (10 atoms, 80 k-points): 30 s (bands at 1 k-point) and 58 s (bands at 6 k-points) on 16 vCPUs (AMD EPYC).", "HSE06 single point (10 atoms, 80 k-points): 20 s on 16 vCPUs (AMD EPYC).", "r²SCAN single point with band energies, 2 runs (10 atoms, 48 k-points, bands at 37 k-points): 5 to 6 s each on 4 vCPUs (AMD EPYC).", "HSE06+SOC single point with band energies, 17 runs (10 atoms, 48 k-points): from 2.6 min (bands at 4 k-points) to 18 min (bands at 12 k-points) on 16 vCPUs, summing to 1.7 h.", "Together these used 28 vCPU-hours."]}}